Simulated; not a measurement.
{"formula": "CoCrN2", "space_group": "I-42d", "property": "relaxed structure and formation energy", "method": {"name": "r²SCAN", "program": "dft", "known_error": "On magnetic metals in our tests, it missed measured formation enthalpies by 0.08 eV per atom and volumes by 2% on average. Its competing phases and elements may have used any of our builds. Put on one zero, their energies agreed within 0.13 meV per atom in nine of ten, but about one magnetic run in fifty ended in another state."}, "notes": ["A learned potential took the relaxation's first steps, and DFT finished it. No distortion of lower symmetry was looked for, except any that an order of spins or orbitals brings, so the crystal may be unstable against one.", "The hull is built from a list of measured and predicted phases of these elements, in the same method. Most of those were relaxed by a learned potential and then loosely by DFT, which in a few left the potential's cell as it was.", "In our tests the cohesive energies of 22 transition metals missed by 0.4 eV per atom on average, and a compound carries its elements' errors in proportion.", "r²SCAN can give a metal moments that are too large, or that the real one lacks, and can choose the wrong order.", "r²SCAN puts the magnetic metals Cr, Fe and Co too low in energy beside many of their compounds, so this crystal's energy above the hull may be too high."], "caution": "Some of these results are doubtful; see the notes after them.", "values": {"formation_energy_eV_per_atom": -0.358, "energy_above_hull_meV_per_atom": 78, "cohesive_energy_eV_per_atom": 4.81, "band_gap_eV": 0.0, "states_at_fermi_level_per_eV_per_atom": 0.08, "unenhanced_sommerfeld_coefficient_mJ_per_K2_per_mol_of_atoms": 0.19, "density_g_per_cm3": 5.56, "volume_Å3_per_atom": 10.38, "magnetic_order": "ferrimagnetic", "kind_of_order_is_decided_in_this_method": true, "net_moment_μB_per_formula_unit": 0.99, "dimensions_of_bonding": 3, "is_polar": false, "nearest_neighbours_Å": {"Cr–N": 1.84, "Co–N": 1.94}, "neighbours": {"Co": "4 N at 1.94 Å [CoN₄ tetrahedron]", "Cr": "4 N at 1.84 Å [CrN₄ tetrahedron]", "N": "2 Cr at 1.84 Å and 2 Co at 1.94 Å"}, "shortest_distances_of_other_pairs_Å": {"Co–Co": 3.08, "Co–Cr": 3.08, "Cr–Cr": 3.08}, "lowest_mixture_of_other_formulas": [{"formula": "CrN", "space_group": "Fm-3m", "share_of_atoms": 0.5, "formation_energy_eV_per_atom": -0.862, "structure_is_from": "the Materials Project"}, {"formula": "N2", "space_group": "Pa-3", "share_of_atoms": 0.25, "formation_energy_eV_per_atom": -0.016, "structure_is_from": "the Materials Project"}, {"formula": "Co", "share_of_atoms": 0.25}], "energy_above_that_mixture_meV_per_atom": 78}, "structure": {"cell": {"a": 4.368, "c": 8.703}, "sites": [["Co", "4a", 0, 0, 0], ["Cr", "4b", 0, 0, 0.5], ["N", "8d", 0.2703, 0.25, 0.125]], "relaxed_in": "r²SCAN", "before_relaxation": {"source": "a calculated one from the Alexandria database", "space_group": "I-42d", "cell": {"a": 4.298, "c": 8.646}, "sites": [["Co", "4a", 0, 0, 0], ["Cr", "4b", 0, 0, 0.5], ["N", "8d", 0.2573, 0.25, 0.125]]}}, "notes_on_the_results": {"notes": ["The states at the Fermi level are averaged over about 0.1 eV. Its bands overlap so little that this average may be what gives it most of them, so they and the Sommerfeld coefficient are only rough.", "Through its 4 N, Co shares corners with 4 Co (Co–N–Co 105°) and 8 Cr. Through its 4 N, Cr shares corners with 8 Co and 4 Cr (Cr–N–Cr 114°).", "The formation energy is relative to ferromagnetic fcc Co (lower in r²SCAN than its usual form), antiferromagnetic bcc Cr and N₂ molecules.", "Another structure of this formula, one from our own calculations in space group P-4m2, lies 8 meV per atom above the crystal.", "It has no gap, as the valence and conduction bands overlap, by at least 0.14 eV.", "Its bands, in r²SCAN, touch or overlap only slightly, and that functional can close a real gap."]}, "run_times": {"relaxation_and_ground_state": ["The learned potential PET-OMat, first guess at the structure, which DFT may not use (8 atoms): 10 s on 4 vCPUs (AMD EPYC).", "r²SCAN single point (8 atoms, 128 k-points, spin-polarised): 55 s on 4 vCPUs (AMD EPYC).", "r²SCAN relaxation, 2 runs (spin-polarised): 12 s (8 atoms, 600 k-points, 6 steps) and 37 s (16 atoms, 240 k-points, 8 steps) on 16 vCPUs (AMD EPYC).", "r²SCAN single point, 12 runs (8 atoms): from 10 s (600 k-points, light settings) to 25 s (1,024 k-points, spin-polarised) on 4 vCPUs (AMD EPYC), summing to 3.4 min.", "r²SCAN single point, 10 runs (16 atoms, spin-polarised): from 9 s (216 k-points, light settings) to 25 s (540 k-points) on 16 vCPUs (AMD EPYC), summing to 2.2 min.", "r²SCAN single point with band energies, 2 runs (8 atoms, 1,024 k-points, spin-polarised): 22 s (bands at 307 k-points) and 40 s (bands at 726 k-points) on 16 vCPUs (AMD EPYC).", "r²SCAN single point with band energies, 2 runs (8 atoms, 1,024 k-points, spin-polarised): 22 s (bands at 7 k-points) and 24 s (bands at 10 k-points) on 4 vCPUs (AMD EPYC).", "Together these used 86 vCPU-minutes."]}}